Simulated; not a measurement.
{"formula": "YMn2Ga4", "space_group": "I4/mmm", "property": "relaxed structure and formation energy", "method": {"name": "r²SCAN", "program": "dft", "known_error": "On magnetic metals in our tests, it missed measured formation enthalpies by 0.08 eV per atom and volumes by 2% on average. Its competing phases and elements may have used any of our builds. Put on one zero, their energies agreed within 0.13 meV per atom in nine of ten, but about one magnetic run in fifty ended in another state."}, "notes": ["A learned potential took the relaxation's first steps, and DFT finished it. No distortion of lower symmetry was looked for, except any that an order of spins or orbitals brings, so the crystal may be unstable against one.", "The hull is built from a list of measured and predicted phases of these elements, in the same method. Most of those were relaxed by a learned potential and then loosely by DFT, which in a few left the potential's cell as it was.", "In our tests the cohesive energies of 22 transition metals missed by 0.4 eV per atom on average, and a compound carries its elements' errors in proportion.", "The states at the Fermi level are averaged over about 0.1 eV.", "The formation energy is relative to hcp Y (ferromagnetic in r²SCAN, unlike the real metal; the moments lower that metal by about 40 meV per Y atom), antiferromagnetic δ-Mn (lower in r²SCAN than its usual form) and α-Ga.", "Our list of phases has no other structure of this formula, so none was compared.", "r²SCAN can give a metal moments that are too large, or that the real one lacks, and can choose the wrong order."], "values": {"formation_energy_eV_per_atom": -0.394, "energy_above_hull_meV_per_atom": 72, "cohesive_energy_eV_per_atom": 3.53, "band_gap_eV": 0.0, "states_at_fermi_level_per_eV_per_atom": 0.38, "unenhanced_sommerfeld_coefficient_mJ_per_K2_per_mol_of_atoms": 0.89, "density_g_per_cm3": 6.82, "volume_Å3_per_atom": 16.62, "magnetic_order": "antiferromagnetic", "kind_of_order_is_decided_in_this_method": true, "net_moment_μB_per_formula_unit": 0.0, "dimensions_of_bonding": 3, "is_polar": false, "nearest_neighbours_Å": {"Ga–Ga": 2.59, "Mn–Mn": 2.64, "Y–Ga": 2.86}, "neighbours": {"Y": "12 Ga (4 at 2.86 and 8 at 3.22 Å)", "Mn": "2 Mn at 2.64 Å and 8 Ga at 2.74 Å", "Ga": "4 Ga (2 at 2.59 and 2 at 2.83 Å), 4 Mn at 2.74 Å and 3 Y (1 at 2.86 and 2 at 3.22 Å)"}, "shortest_distances_of_other_pairs_Å": {"Y–Mn": 3.57}, "lowest_mixture_of_other_formulas": [{"formula": "MnGa", "space_group": "P4/mmm", "share_of_atoms": 0.571, "formation_energy_eV_per_atom": -0.236, "structure_is_from": "the Materials Project"}, {"formula": "YGa2", "space_group": "P6/mmm", "share_of_atoms": 0.429, "formation_energy_eV_per_atom": -0.773, "structure_is_from": "the Materials Project"}], "energy_above_that_mixture_meV_per_atom": 72}, "structure": {"cell": {"a": 6.634, "c": 5.285}, "sites": [["Y", "2a", 0, 0, 0], ["Mn", "4d", 0, 0.5, 0.25], ["Ga", "8h", 0.3045, 0.3045, 0]], "relaxed_in": "r²SCAN", "before_relaxation": {"source": "a calculated one from the Alexandria database", "space_group": "I4/mmm", "cell": {"a": 6.575, "c": 5.244}, "sites": [["Y", "2a", 0, 0, 0], ["Mn", "4d", 0, 0.5, 0.25], ["Ga", "8h", 0.3033, 0.3033, 0]]}}, "run_times": {"relaxation_and_ground_state": ["The learned potential PET-OMat, first guess at the structure, which DFT may not use (7 atoms): 13 s on 4 vCPUs (Intel Xeon).", "r²SCAN single point, 9 runs (spin-polarised): from 7 s (7 atoms, 96 k-points) to 19 s (14 atoms, 160 k-points, light settings) on 4 vCPUs, summing to 1.9 min.", "r²SCAN single point, 7 runs (spin-polarised): from 10 s (14 atoms, 180 k-points, light settings) to 23 s (28 atoms, 96 k-points, light settings) on 16 vCPUs (AMD EPYC), summing to 99 s.", "r²SCAN relaxation, 3 runs (spin-polarised): from 13 s (14 atoms, 160 k-points, 5 steps) to 39 s (14 atoms, 192 k-points, 6 steps) on 16 vCPUs, summing to 68 s.", "r²SCAN single point with band energies (14 atoms, 384 k-points, bands at 118 k-points, spin-polarised): 31 s on 16 vCPUs (AMD EPYC).", "Together these used 61 vCPU-minutes."]}}